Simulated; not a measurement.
{"formula": "K2VCl6", "space_group": "Immm", "property": "orbital make-up of the electronic states", "method": {"name": "r²SCAN+U+rVV10 (U = 1 eV on V), with Löwdin's projections of the states", "program": "our DFT code", "known_error": "In our tests on eleven compounds of Cr to Ni, VASP's U, which acts on other orbitals than our DFT code's, gave the d states 1 to 9 points more of the valence edge, in one made the lowest empty state another band's, and moved the d states' centre up by up to 0.4 eV and the anion's p down by up to 0.6 in the five where those were compared, while another choice of orbitals often changes a share by 10 to 60% of itself."}, "notes": ["Our DFT code projects the states on free atoms' orbitals, made orthogonal by Löwdin's method, and our own script averages over energy, so counts and shares are approximate.", "A shell's centre is the mean energy of the middle 80% of its filled states, over all its element's atoms, and its marks are the means around their 10% and 90% points. Its count includes its share of the bonds, so a formally empty shell has one too.", "Energies are from the valence-band top, and states are counted down to −17 eV. A shell may have gaps between its marks, so its centre is a mean and needn't be a level. Weight in a distant band can pull a mark far out, and the centre too.", "The U lowers the filled states of the shell that it acts on and raises the empty ones, so these figures depend on its size.", "The shares of the highest filled and the lowest empty state are means over any states that are degenerate with them. Those within 0.3 eV can differ, since a flatter band nearby can outweigh that state.", "The rest of the states lies in shells that aren't named, such as most elements' outer s, or in no orbital, as between the atoms. Most metals' empty p shells aren't projected on, so their neighbours' counts and shares take in part of that weight.", "The remaining notes are on the crystal's structure and ground state.", "In our tests on five chlorides and bromides, the gap in r²SCAN with a U was up to 1.5 eV too narrow.", "r²SCAN+U+rVV10 can choose the wrong magnetic order, or give one to a crystal that really has none.", "A U can give moments to a compound with one d electron that really has none, as it does the metal SrVO₃, and VO₂, whose ions really pair.", "With a U, an order of the d orbitals can distort a crystal far more than it really does."], "caution": "The crystal's structure or ground state is in some doubt; see the notes after the results.", "structure": {"cell": {"a": 6.715, "b": 6.768, "c": 9.815}, "sites": [["K", "4i", 0, 0, 0.2507], ["V", "2b", 0, 0.5, 0.5], ["Cl", "4j", 0.5, 0, 0.2376], ["Cl", "8n", 0.2587, 0.2416, 0]], "relaxed_in": "r²SCAN+U+rVV10 (U = 1 eV on V)", "starting_structure": "a calculated one from the Materials Project"}, "values": {"filled_shells": {"K 3p": {"electrons_per_atom": 6.0, "centre_eV": -11.95, "lower_mark_eV": -12.0, "upper_mark_eV": -11.9}, "V 3d": {"electrons_per_atom": 3.4, "centre_eV": -2.8, "lower_mark_eV": null, "upper_mark_eV": -0.3}, "Cl 3p": {"electrons_per_atom": 5.5, "centre_eV": -2.05, "lower_mark_eV": -3.6, "upper_mark_eV": -0.7}}, "shares_within_0.3_eV_of_the_valence_band_top_percent": {"V 3d": 56, "Cl 3p": 43, "the rest": 2}, "shares_within_0.3_eV_of_the_conduction_band_bottom_percent": {"V 3d": 78, "Cl 3p": 20, "the rest": 2}, "shares_of_the_highest_filled_state_percent": {"V 3d": 54, "Cl 3p": 45, "the rest": 1}, "shares_of_the_lowest_empty_state_percent": {"V 3d": 81, "Cl 3p": 15, "the rest": 4}, "other_spins_edge_below_the_valence_band_top_eV": 0.36, "other_spins_edge_above_the_conduction_band_bottom_eV": 0.82, "top_and_bottom_have_opposite_spins": false}, "ground_state": {"method": "r²SCAN+U+rVV10", "program": "our DFT code", "energy_above_hull_meV_per_atom": 0, "magnetic_order": "ferromagnetic", "kind_of_order_is_decided_in_this_method": false}, "notes_on_the_results": {"notes": ["Part of V 3d lies far down, among the s bands, which pull its lower mark down to −6.1 eV, so that isn't given as a value.", "The highest energy at which K 3p holds most of the states is −11.89 eV, and the next band begins 7.25 eV above that.", "The remaining notes are on the crystal's structure and ground state.", "The crystal's structure is within 0.1 Å of space group I4/mmm.", "The crystal's relaxation began in space group Fm-3m with 9 atoms in the primitive cell, and didn't keep that symmetry.", "The magnetic order is undecided, since the lowest states are too close to rank with confidence.", "The gap depends on the order: in r²SCAN+U+rVV10 and on the same k-points, another state, with opposed spins and no net moment, has a gap that is 0.29 eV wider.", "The electrons with a U may settle in several states, and this is the lowest that a search found in this cell."]}, "run_times": {"this_property": ["Our DFT code, r²SCAN+U+rVV10 single point with density of states (9 atoms, 6×6×6 k-mesh, 12×12×12 k-mesh for the density of states, spin-polarised): 74 s on 16 vCPUs (Intel Xeon)."]}}